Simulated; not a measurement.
{"formula": "Ti3CrRh2", "space_group": "Cmmm", "property": "orbital make-up of the electronic states", "method": {"name": "r²SCAN, with Löwdin's projections of the states", "program": "our DFT code", "known_error": "In our tests on 61 crystals, our DFT code and VASP agreed within 0.05 eV on a centre and 1 point on a share nine times in ten, but another choice of orbitals often changes a share by 10 to 60% of itself, and typically moves a centre by 0.1 eV, or by 0.3 for an early metal's d and 0.7 for a metal's p."}, "notes": ["Our DFT code projects the states on free atoms' orbitals, made orthogonal by Löwdin's method, and our own script averages over energy, so counts and shares are approximate.", "A shell's centre is the mean energy of the middle 80% of its filled states, over all its element's atoms, and its marks are the means around their 10% and 90% points. Its count includes its share of the bonds, so a formally empty shell has one too.", "Energies are from the Fermi level, and states are counted down to −12 eV, or −17 for Ti 3d and Cr 3d. A shell may have gaps between its marks, so its centre is a mean and needn't be a level. Weight in a distant band can pull a mark far out, and the centre too.", "Densities of states are of both spins, and are converged to about 5%, except beside narrow peaks and in dips. Those at the Fermi level are averaged over about 0.1 eV, so beside a steep edge they take in its tail.", "The rest of the states lies in shells that aren't named, such as most elements' outer s, or in no orbital, as between the atoms. Most metals' empty p shells aren't projected on, so their neighbours' counts and shares take in part of that weight.", "The remaining notes are on the crystal's structure and ground state.", "r²SCAN puts the magnetic metals Cr, Fe and Co too low in energy beside many of their compounds, so one that has been made can seem unstable, most of all where that element is among its competing phases."], "structure": {"cell": {"a": 4.35, "b": 12.863, "c": 3.06}, "sites": [["Ti", "2a", 0, 0, 0], ["Ti", "4i", 0, 0.3417, 0], ["Cr", "2c", 0.5, 0, 0.5], ["Rh", "4j", 0, 0.1679, 0.5]], "relaxed_in": "r²SCAN", "starting_structure": "a guess, made by putting other elements into another crystal's structure, and relaxing or resizing it with learned potentials"}, "values": {"filled_shells": {"Ti 3d": {"electrons_per_atom": 2.8, "centre_eV": -2.28, "lower_mark_eV": -4.5, "upper_mark_eV": -0.6}, "Cr 3d": {"electrons_per_atom": 5.4, "centre_eV": -1.28, "lower_mark_eV": -3.2, "upper_mark_eV": -0.4}, "Rh 4d": {"electrons_per_atom": 8.3, "centre_eV": -3.6, "lower_mark_eV": -4.8, "upper_mark_eV": -2.1}}, "states_at_the_fermi_level_per_eV_per_atom": 0.36, "mean_states_per_eV_per_atom_in_ranges_from_the_fermi_level": {"−1.5 to 0 eV": 0.95, "−0.3 to 0 eV": 0.43, "0 to 0.3 eV": 0.44, "0 to 1.5 eV": 1.18}, "shares_at_the_fermi_level_percent": {"Ti 3d": 43, "Rh 4d": 23, "Cr 3d": 18, "the rest": 16}, "states_at_the_fermi_level_per_eV_per_atom_of_its_element": {"Ti 3d": 0.31, "Cr 3d": 0.39, "Rh 4d": 0.25}}, "ground_state": {"method": "r²SCAN", "program": "our DFT code", "energy_above_hull_meV_per_atom": 9, "magnetic_order": "none"}, "notes_on_the_results": {"notes": ["Within 1.5 eV of the Fermi level the density of states, per eV and atom and averaged over about 0.1 eV, is highest (1.66) at +1.15 eV. Within 1.5 eV of the Fermi level it is lowest (0.35) at −0.05 eV."]}, "run_times": {"this_property": ["Our DFT code, r²SCAN single point with density of states (6 atoms, 972 k-points, 5,376-point k-mesh for the density of states): 23 s on 16 vCPUs (AMD EPYC)."]}}